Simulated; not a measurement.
{"title": "HF turning OH into H₂O, with NH₃ as the proton's relay, on hydroxylated anatase TiO₂(001), with 4.7 terminal OH per nm²", "sort": "an anion's removal by an acid", "process": "chemical etching, by neutral molecules or atoms in a vacuum, with no ions, light or solvent", "equation": "*Ti + *OH + HF(g) + NH₃(g) → *Ti–F + H₂O(g) + NH₃(g)", "notation": "A star marks an atom that is bound to the rest of the solid, a dot a dangling bond, and (g) one molecule or atom in the gas.", "surface": "hydroxylated anatase TiO₂(001), with 4.7 terminal OH per nm².", "molecules": ["HF, hydrogen fluoride", "NH₃, ammonia"], "series": [{"series": "A molecule parts over two of the surface's atoms (the etchant: HF; the surface: hydroxylated anatase TiO₂(001), with 4.7 terminal OH per nm²; the atoms to which its halves are drawn: Ti and OH)", "what_changes": "the proton's relay", "here": "NH₃"}, {"series": "A molecule parts over two of the surface's atoms (the etchant: HF; the proton's relay: NH₃; the atoms to which its halves are drawn: a cation and OH)", "what_changes": "the surface and its site", "here": "hydroxylated anatase TiO₂(001), with 4.7 terminal OH per nm²; Ti and OH"}], "method": {"slab": "The slab was cut from the bulk crystal, with 4 trilayers, of which the lowest 2 are held. Split water has opened every third row of its Ti–O–Ti bridges, at places that were sought with the learned potential PET-MAD and ranked in r²SCAN+rVV10. Its back has the same ending, which is held too. For this record DFT relaxed all but the 63 held atoms of the slab's 126 (Ti₃₆H₁₂O₇₈), in a periodic cell of 11.33 by 11.33 Å at 90° (1.28 nm²) that is 27.5 Å high.", "dft": "Plane-wave PAW DFT, with a cutoff of 570 eV (around which the plane waves fade out), a 2×2 mesh of k-points shifted from Γ by 0.5 and 0.5 of a step, Gaussian smearing of 0.01 eV and a dipole correction. Each gas is one molecule in a box, at the same cutoff. Structures were converged on r²SCAN+rVV10's own forces, to 0.03 eV/Å unless a doubt says otherwise, by our optimiser, in which a learned potential only chooses the next point. Each energy is then a single point with a search for lower electronic states, magnetic ones included. The values in HSE06-D3(BJ), rev-vdW-DF2, RPBE and ωB97M-V are such single points on r²SCAN+rVV10's structures, and not those methods' own minima or saddles. RPBE has no dispersion term, so can put a state that dispersion binds, as it does a large adsorbed molecule, far too high.", "search": "Paths were searched with the potential PET-MAD (PET-MAD-S 1.6, learned from r²SCAN without spin), with D3(BJ) added. From 3 choices of reacting atoms it relaxed 231 poses with the bonds half made, tried to climb from 44 of them to saddles, and drove the bonds from 16 other starts, and found 17 paths, repeats included. The choices were of these sorts: over two bonded atoms; over two atoms that aren't bonded. 4 of the lowest paths were then tried in DFT. The record gives one that runs downhill from the gas if there is one, and otherwise the lowest, preferring those without side reactions. Each saddle has a negative curvature in DFT, and was followed down on both sides. A lower path, or another reaction altogether, may exist. Any barrier between the gas and the path's start wasn't searched for in DFT. Beside those counts, a second search from 38 new starts, with another learned potential, offered DFT two further paths. The lowest product was also sought by a second search, from new starts.", "zero_point_terms": "They are harmonic, from the vibrations of 13 atoms at and around the reacting bonds, with all the others held.", "warnings": "The optimiser's points go through the program's interface for dynamics, which can warn of a trajectory's energy whenever the search jumps to an unrelated structure. A real change of electronic state at a given structure shows against its single point, and is then listed as a doubt."}, "known_errors": ["This sort of step hasn't been checked against measurements. Where 17 saddles from the same search were set against experiments, mostly for small molecules on silicon and metals, r²SCAN+rVV10's energy from the gas was off by 0.38 eV on average (70% of their mean size), and too low in 16.", "In a random 44 steps with a whole barrier, a harder search from another seed moved that by a mean 0.04 eV (3%), and lowered no highest saddle by over 0.05 eV, but in two it found only a barrier 0.3 or 0.5 eV (5 or 48%) higher. Of eight with a partial or stray path, it lowered one by 1.05 eV (75% of those barriers' mean). Of 11 with no barrier, it gave a saddle in one. ", "Energies are electronic ones, extrapolated to no smearing, with no zero-point, thermal or entropy terms and no spin–orbit coupling. They hold for this slab and coverage, and the slab's size wasn't varied for this case."], "doubts": ["Some of these results are doubtful; see the notes after them."], "reacting_bonds": {"mechanism_searched": "The molecule's F goes to Ti. Its H goes to OH, which leaves as H₂O. The proton goes by way of NH₃, which takes it and gives up one of its own.", "site_and_mechanism": "over two bonded atoms", "bonds_to_form": ["Ti103–F127", "N129–H128", "O115–H130"], "bonds_to_break": ["F127–H128", "N129–H130"], "bonds_free_to_break_or_stay": ["O115–Ti103"]}, "outcome": "One saddle was found on the path. The step's largest rise is from the path's start to the products apart. The path's end is barely a minimum, and would hardly last.", "values": [{"quantity": "barrier, for a later part of the step", "definition": "The energy of the saddle less that of the path's start.", "eV": {"r²SCAN+rVV10": 0.14, "HSE06-D3(BJ)": 0.11, "rev-vdW-DF2": 0.13, "RPBE": 0.01, "ωB97M-V": 0.16}, "agreement": "The slab's 4 methods with dispersion span 0.05 eV, or 36% of r²SCAN+rVV10's value.", "zero_point_term_to_add_eV": {"r²SCAN+rVV10": -0.08}}, {"quantity": "saddle's energy from the gas, for a later part of the step", "definition": "The energy of the saddle less that of the reactants apart. It's negative where the saddle lies below the gas's level.", "eV": {"r²SCAN+rVV10": -1.7, "HSE06-D3(BJ)": -1.38, "rev-vdW-DF2": -1.41, "RPBE": -0.54, "ωB97M-V": -1.49}, "agreement": "The slab's 4 methods with dispersion agree on the sign, and span 0.32 eV, or 19% of r²SCAN+rVV10's value. RPBE, without dispersion, has the same sign as r²SCAN+rVV10.", "zero_point_term_to_add_eV": {"r²SCAN+rVV10": 0.13}}, {"quantity": "reverse barrier, for a part of the step", "definition": "The energy of the saddle less that of the path's end.", "eV": {"r²SCAN+rVV10": 0.01, "HSE06-D3(BJ)": 0.04, "rev-vdW-DF2": 0.01, "RPBE": 0.08, "ωB97M-V": 0.06}, "agreement": "The slab's 4 methods with dispersion span 0.05 eV.", "zero_point_term_to_add_eV": {"r²SCAN+rVV10": -0.06}}, {"quantity": "largest rise", "definition": "Each method's own largest rise from one state to a later one, between the reactants and the products, among the states that it calculated. In r²SCAN+rVV10 it's from the path's start to the products apart.", "eV": {"r²SCAN+rVV10": 1.45, "HSE06-D3(BJ)": 1.12, "rev-vdW-DF2": 1.17, "RPBE": 0.09, "ωB97M-V": 1.23}, "agreement": "The slab's 4 methods with dispersion span 0.33 eV, or 23% of r²SCAN+rVV10's value.", "zero_point_term_to_add_eV": {"r²SCAN+rVV10": -0.2}}, {"quantity": "reaction energy", "definition": "The energy of the products apart less that of the reactants apart. It's negative where the step releases energy. The surface after was relaxed from this path's end, and may not be in its lowest form.", "eV": {"r²SCAN+rVV10": -0.39, "HSE06-D3(BJ)": -0.37, "rev-vdW-DF2": -0.37, "RPBE": -0.53, "ωB97M-V": -0.42}, "agreement": "The slab's 4 methods with dispersion agree on the sign, and span 0.05 eV, or 13% of r²SCAN+rVV10's value. RPBE, without dispersion, has the same sign as r²SCAN+rVV10.", "zero_point_term_to_add_eV": {"r²SCAN+rVV10": 0.01}}, {"quantity": "reaction energy to the lowest product found", "definition": "The same equation's energy, to the lowest product of a separate search over sites and conformers, which a learned potential proposed and DFT relaxed. No path to that product was calculated. This case's series take this value. Its route or site: over two bonded atoms. In it Ti103 is bonded to O110, F127, O97, O93 and O86; F127 is bonded to Ti103.", "eV": {"r²SCAN+rVV10": -0.47, "HSE06-D3(BJ)": -0.42, "rev-vdW-DF2": -0.43, "RPBE": -0.53, "ωB97M-V": -0.46}, "agreement": "The slab's 4 methods with dispersion agree on the sign, and span 0.05 eV, or 11% of r²SCAN+rVV10's value. RPBE, without dispersion, has the same sign as r²SCAN+rVV10."}, {"quantity": "reaction energy before anything leaves", "definition": "The energy of the path's end less that of the reactants apart.", "eV": {"r²SCAN+rVV10": -1.71, "HSE06-D3(BJ)": -1.42, "rev-vdW-DF2": -1.43, "RPBE": -0.62, "ωB97M-V": -1.55}, "agreement": "The slab's 4 methods with dispersion agree on the sign, and span 0.29 eV, or 17% of r²SCAN+rVV10's value. RPBE, without dispersion, has the same sign as r²SCAN+rVV10.", "zero_point_term_to_add_eV": {"r²SCAN+rVV10": 0.19}}, {"quantity": "desorption energy of what leaves", "definition": "The energy of the products apart less that of the path's end. It includes the surface's relaxation afterwards, and no barrier to it was searched for.", "eV": {"r²SCAN+rVV10": 1.32, "HSE06-D3(BJ)": 1.05, "rev-vdW-DF2": 1.05, "RPBE": 0.09, "ωB97M-V": 1.13}, "agreement": "The slab's 4 methods with dispersion agree on the sign, and span 0.27 eV, or 20% of r²SCAN+rVV10's value. RPBE, without dispersion, has the same sign as r²SCAN+rVV10.", "zero_point_term_to_add_eV": {"r²SCAN+rVV10": -0.18}}], "rate_constants": {"about": "log₁₀ of rates in s⁻¹ over one saddle at one site, by harmonic transition-state theory. Each takes its method's energies, and r²SCAN+rVV10's quantum vibrations of the atoms that the zero-point terms cover, with those under 50 cm⁻¹ raised to that. The spread is that of the methods with dispersion. It isn't the whole error, since tunnelling, other paths, anharmonic motion and the other atoms' entropy are left out. None is given where a barrier is too low for the theory, or from a molecule that the method binds by under 3kT. They haven't been checked against measurements, and aren't rates of growth or etching.", "tables": [{"of": "From the path's start over the saddle. The molecule can desorb instead, so this doesn't rank gases by how readily they react. That saddle is only a later part's, and an earlier one may lie higher. The products lie above this saddle, so the whole step can be far slower.", "rates": [{"celsius": 25, "log10_per_second": {"r²SCAN+rVV10": 11.8, "HSE06-D3(BJ)": null, "rev-vdW-DF2": null, "RPBE": null, "ωB97M-V": 11.5}}]}]}, "states": {"about": "All of these are r²SCAN+rVV10's, unless a key names another method. An atom's number is its place in the cell, and a bonded neighbour is any atom within about 1.3 times the sum of the covalent radii, which at a saddle can be a mere contact. Energies count from the surface before the step, with any arriving gas far away. An imaginary wavenumber is from DFT's curvature along a direction that the optimiser's model gave, so its size is a lower limit. Stiff vibrations are the harmonic ones above 1300 cm⁻¹, of the atoms around the reacting bonds alone. A slab's gap and edges are those of the whole thin slab at its k-points, surface states and underside included, so they aren't the material's own. Those points omit Γ, so they can overstate even the slab's gap, and serve only to compare states. Where a molecule has no bound empty level, its LUMO is a state of its box. The dipole is the whole cell's, and is positive where its positive end is on top.", "in_order": [{"state": "the surface before the step", "is": "a minimum", "lengths_Å": {"O115–Ti103": 1.85}, "stiff_vibrations_per_cm": [3633], "bonded_neighbours_Å": {"Ti103": "O110 1.80, O115 1.85, O97 1.92, O93 1.94, O86 2.01", "O115": "H124 0.97, Ti103 1.85"}, "bader_charges_e": {"Ti103": 2.32, "O115": -1.17}, "gap_eV": {"r²SCAN+rVV10": 3.1, "HSE06-D3(BJ)": 4.25}, "band_edges_from_the_vacuum_eV": {"r²SCAN+rVV10": {"highest_filled": -8.0, "lowest_empty": -4.9}, "HSE06-D3(BJ)": {"highest_filled": -8.79, "lowest_empty": -4.54}}, "dipole_e_Å": 0.01}, {"state": "the first arriving gas", "is": "a molecule of HF", "lengths_Å": {"F127–H128": 0.92}, "stiff_vibrations_per_cm": [4095], "bonded_neighbours_Å": {"F127": "H128 0.92", "H128": "F127 0.92"}, "bader_charges_e": {"F127": -0.72, "H128": 0.72}, "homo_lumo_gap_eV": {"r²SCAN+rVV10": 9.73, "HSE06-D3(BJ)": 10.74}}, {"state": "the second arriving gas", "is": "a molecule of NH₃", "lengths_Å": {"N129–H130": 1.01}, "stiff_vibrations_per_cm": [1670, 1671, 3475, 3592, 3594], "bonded_neighbours_Å": {"N129": "H132 1.01, H130 1.01, H131 1.01", "H130": "N129 1.01"}, "bader_charges_e": {"N129": -1.05, "H130": 0.35}, "homo_lumo_gap_eV": {"r²SCAN+rVV10": 6.23, "HSE06-D3(BJ)": 6.76}}, {"state": "the path's start", "is": "a minimum", "energy_eV": -1.84, "lengths_Å": {"Ti103–F127": 2.04, "N129–H128": 1.03, "O115–H130": 1.62, "F127–H128": 3.16, "N129–H130": 1.06, "O115–Ti103": 1.91}, "bonded_neighbours_Å": {"Ti103": "O110 1.87, O115 1.91, O93 1.92, O97 1.96, O86 2.08, F127 2.04", "O115": "H124 0.97, Ti103 1.91", "F127": "Ti103 2.04, Ti107 2.24", "H128": "N129 1.03", "N129": "H131 1.01, H128 1.03, H132 1.06, H130 1.06", "H130": "N129 1.06"}, "bader_charges_e": {"Ti103": 2.39, "O115": -1.22, "F127": -0.79, "H128": 0.49, "N129": -1.16, "H130": 0.54, "sum over the atoms from the gas": 0.04}, "gap_eV": {"r²SCAN+rVV10": 2.97, "HSE06-D3(BJ)": 4.12}, "dipole_e_Å": 0.88, "other_bonds_since_the_reactants": "Ti107–F127 formed"}, {"state": "the saddle", "is": "a saddle", "energy_eV": -1.7, "lengths_Å": {"Ti103–F127": 2.0, "N129–H128": 1.02, "O115–H130": 1.13, "F127–H128": 3.49, "N129–H130": 1.37, "O115–Ti103": 2.03}, "angles_deg": {"H128–F127–Ti103": 95, "O115–Ti103–F127": 81, "F127–H128–N129": 90, "H130–N129–H128": 106, "N129–H130–O115": 168, "Ti103–O115–H130": 121}, "imaginary_wavenumber_per_cm": 202, "stiff_vibrations_per_cm": [1373, 1618, 1680, 1727, 3294, 3466, 3584, 3648], "bonded_neighbours_Å": {"Ti103": "O110 1.85, O93 1.92, O97 1.94, O86 1.99, O115 2.03, F127 2.00", "O115": "H124 0.97, H130 1.13, Ti103 2.03", "F127": "Ti103 2.00, Ti107 2.30", "H128": "N129 1.02", "N129": "H131 1.01, H128 1.02, H132 1.03", "H130": "O115 1.13"}, "bader_charges_e": {"Ti103": 2.4, "O115": -1.25, "F127": -0.78, "H128": 0.42, "N129": -1.14, "H130": 0.61}, "gap_eV": {"r²SCAN+rVV10": 2.99, "HSE06-D3(BJ)": 4.13}, "dipole_e_Å": 0.72, "other_bonds_since_the_reactants": "Ti107–F127 formed"}, {"state": "the path's end", "is": "a minimum", "energy_eV": -1.71, "lengths_Å": {"Ti103–F127": 1.97, "N129–H128": 1.02, "O115–H130": 1.04, "F127–H128": 3.67, "N129–H130": 1.57, "O115–Ti103": 2.07}, "stiff_vibrations_per_cm": [1571, 1665, 1681, 2340, 3363, 3514, 3552, 3585], "bonded_neighbours_Å": {"Ti103": "O110 1.85, O93 1.92, O97 1.94, O86 1.97, O115 2.07, F127 1.97", "O115": "H124 0.98, H130 1.04, Ti103 2.07", "F127": "Ti103 1.97, Ti107 2.36", "H128": "N129 1.02", "N129": "H131 1.01, H128 1.02, H132 1.02", "H130": "O115 1.04"}, "bader_charges_e": {"Ti103": 2.4, "O115": -1.26, "F127": -0.77, "H128": 0.4, "N129": -1.13, "H130": 0.63}, "gap_eV": {"r²SCAN+rVV10": 3.0, "HSE06-D3(BJ)": 4.14}, "dipole_e_Å": 0.62, "other_bonds_since_the_reactants": "Ti107–F127 formed"}, {"state": "the surface after the step", "is": "a minimum", "lengths_Å": {"Ti103–F127": 1.8}, "bonded_neighbours_Å": {"Ti103": "O110 1.78, O97 1.93, O93 1.93, O86 1.99, F127 1.80", "F127": "Ti103 1.80"}, "bader_charges_e": {"Ti103": 2.35, "F127": -0.67}, "gap_eV": {"r²SCAN+rVV10": 3.09, "HSE06-D3(BJ)": 4.24}, "band_edges_from_the_vacuum_eV": {"r²SCAN+rVV10": {"highest_filled": -8.0, "lowest_empty": -4.91}, "HSE06-D3(BJ)": {"highest_filled": -8.8, "lowest_empty": -4.55}}, "dipole_e_Å": 0.0}, {"state": "the first leaving gas", "is": "a molecule of H₂O", "lengths_Å": {"O115–H130": 0.96}, "stiff_vibrations_per_cm": [1642, 3811, 3913], "bonded_neighbours_Å": {"O115": "H130 0.96, H124 0.96", "H130": "O115 0.96"}, "bader_charges_e": {"O115": -1.14, "H130": 0.57}, "homo_lumo_gap_eV": {"r²SCAN+rVV10": 7.22, "HSE06-D3(BJ)": 7.97}}, {"state": "the second leaving gas", "is": "a molecule of NH₃", "lengths_Å": {"N129–H128": 1.01}, "stiff_vibrations_per_cm": [1669, 1669, 3474, 3591, 3592], "bonded_neighbours_Å": {"H128": "N129 1.01", "N129": "H128 1.01, H132 1.01, H131 1.01"}, "bader_charges_e": {"H128": 0.35, "N129": -1.05}, "homo_lumo_gap_eV": {"r²SCAN+rVV10": 6.23, "HSE06-D3(BJ)": 6.76}}]}, "structures": {"about": "Positions in Å of the reacting groups and the atoms that hold them, with the vacuum along +z. The minima and saddles are r²SCAN+rVV10's. The slab is periodic in its plane, so two bonded atoms may be printed a cell apart.", "the path's start": "O86 3.77 5.72 13.46; O93 1.88 5.84 15.03; O97 5.64 5.77 15.12; Ti103 3.73 5.84 15.54; Ti107 3.78 1.59 15.59; O110 3.79 7.67 15.91; O115 3.34 5.34 17.34; H124 2.42 5.52 17.61; F127 3.82 3.81 15.30; H128 5.13 3.22 18.11; N129 5.40 4.16 18.44; H130 4.56 4.76 18.22; H131 5.61 4.14 19.43; H132 6.23 4.52 17.90", "the saddle": "O86 3.77 5.72 13.47; O93 1.88 5.83 15.03; O97 5.65 5.78 15.10; Ti103 3.75 5.85 15.46; Ti107 3.78 1.55 15.60; O110 3.81 7.65 15.89; O115 3.28 5.43 17.39; H124 2.34 5.31 17.59; F127 3.81 3.85 15.37; H128 5.03 3.42 18.61; N129 5.13 4.42 18.71; H130 4.05 4.99 18.09; H131 5.25 4.65 19.69; H132 5.98 4.71 18.20", "the path's end": "O86 3.77 5.72 13.48; O93 1.88 5.85 15.02; O97 5.65 5.79 15.09; Ti103 3.75 5.85 15.45; Ti107 3.78 1.53 15.61; O110 3.83 7.64 15.90; O115 3.14 5.51 17.40; H124 2.21 5.25 17.52; F127 3.82 3.88 15.45; H128 4.99 3.50 18.90; N129 5.05 4.51 18.84; H130 3.81 5.09 18.08; H131 5.19 4.87 19.78; H132 5.89 4.74 18.29"}, "notes_on_the_results": {"doubts": ["The spacing of the opened rows is this cell's, and the slab leaves out the real clean face's reconstruction. One OH in six gives no hydrogen bond.", "At the path's start F127–H128 parted already. No saddle was located for that, and one may lie higher.", "One of the potential's lowest adsorbed complexes reacted as DFT relaxed it, by this step or another, so there may be a way with no barrier."]}, "run_times": ["search for the step's paths with the learned potential PET-MAD and D3(BJ) (132 atoms): 9,450 s on 16 vCPUs (Intel Xeon).", "starts for a second search with the learned potential PET-MAD and D3(BJ) (132 atoms): 617 s on 8 vCPUs (AMD EPYC).", "searches for saddles and their ends with a learned potential, and not DFT (132 atoms): 62 s on one shared H100.", "single points on a second search's paths with the learned potential PET-MAD and D3(BJ) (132 atoms): 559 s on 4 vCPUs (AMD EPYC).", "r²SCAN+rVV10 relaxation, with the learned potential PET-MAD choosing the steps, 14 runs (125 to 132 atoms): 90 to 593 s each on 16 vCPUs (AMD EPYC, Intel Xeon).", "r²SCAN+rVV10 single point, with a search for lower electronic states, 17 runs (125 to 132 atoms): 232 to 739 s each on 16 vCPUs (AMD EPYC, Intel Xeon).", "r²SCAN+rVV10 relaxation of a molecule in the DFT code, with the learned potential PET-MAD choosing the steps, 5 runs (2 to 4 atoms): 11 to 21 s each on 8 vCPUs (AMD EPYC).", "r²SCAN+rVV10 single point of a molecule in the DFT code, with a search for lower electronic states, 5 runs (2 to 4 atoms): 15 to 21 s each on 8 vCPUs (AMD EPYC).", "r²SCAN+rVV10 search for saddles and their ends in the DFT code, with the learned potential PET-MAD choosing the steps (132 atoms): 7,489 s on 16 vCPUs (Intel Xeon).", "search for the lowest product with the learned potential PET-MAD and D3(BJ), 2 runs (128 to 132 atoms): 351 to 570 s each on 16 vCPUs (AMD EPYC).", "first guesses at the step's saddles with the learned potential PET-MAD and D3(BJ) (128 atoms): 331 s on 16 vCPUs (Intel Xeon).", "relaxations with a learned potential, and not DFT (125 atoms): 28 s on one shared H100.", "checks of the proposed structures with the learned potential PET-MAD and D3(BJ) (128 atoms): 79 s on 8 vCPUs (AMD EPYC).", "relaxations with the learned potential PET-MAD and D3(BJ) (125 atoms): 110 s on 8 vCPUs (AMD EPYC).", "rev-vdW-DF2 single point, with a search for lower electronic states, 2 runs (125 to 126 atoms): 138 to 297 s each on 16 vCPUs (AMD EPYC).", "RPBE single point, with a search for lower electronic states, 2 runs (125 to 126 atoms): 104 s each on 16 vCPUs (AMD EPYC).", "HSE06-D3(BJ) single point, with a search for lower electronic states, 2 runs (125 to 126 atoms): 31 to 32 s each on one H200.", "ωB97M-V single point, with a search for lower electronic states, 2 runs (125 to 126 atoms): 100 to 105 s each on one H200.", "rev-vdW-DF2 single point of a molecule in the DFT code, with a search for lower electronic states, 4 runs (2 to 4 atoms): 9 to 15 s each on 8 vCPUs (AMD EPYC).", "RPBE single point of a molecule in the DFT code, with a search for lower electronic states, 4 runs (2 to 4 atoms): 6 to 8 s each on 8 vCPUs (AMD EPYC).", "HSE06-D3(BJ) single point of a molecule in the DFT code, with a search for lower electronic states, 4 runs (2 to 4 atoms): 10 to 13 s each on 8 vCPUs (AMD EPYC).", "ωB97M-V single point of a molecule in the DFT code, with a search for lower electronic states, 4 runs (2 to 4 atoms): 30 to 43 s each on 8 vCPUs (AMD EPYC).", "rev-vdW-DF2 single points on 4 structures in the DFT code, with a search for lower electronic states (132 atoms): 830 s on 16 vCPUs (Intel Xeon).", "RPBE single points on 4 structures in the DFT code, with a search for lower electronic states (132 atoms): 392 s on 16 vCPUs (AMD EPYC).", "HSE06-D3(BJ) single points on 4 structures in the DFT code, with a search for lower electronic states (132 atoms): 126 s on one H200.", "ωB97M-V single points on 4 structures in the DFT code, with a search for lower electronic states (132 atoms): 437 s on one H200.", "r²SCAN+rVV10 force constants by finite differences in the DFT code, 5 runs (125 to 132 atoms): 883 to 2,981 s each on 16 vCPUs (AMD EPYC, Intel Xeon).", "r²SCAN+rVV10 force constants by finite differences in the DFT code, 4 runs (2 to 4 atoms): 25 to 72 s each on 8 vCPUs (AMD EPYC)."]}